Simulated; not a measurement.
{"formula": "RbHf2(PO4)3", "space_group": "R-3c", "property": "effective masses", "method": {"name": "r²SCAN without spin–orbit coupling or phonons, as the bare bands' conductivity masses, averaged over each edge's carriers at 300 K", "program": "The DFT code and BoltzTraP2 26.3.1"}, "notes": ["A carrier's mass is the harmonic mean over directions.", "The distance to the next band is the least at one k-point, among the states within 0.1 eV of the edge.", "Coordinates of k are in the reciprocal axes of the conventional cell.", "The remaining notes are on the crystal's structure and ground state.", "The gap in r²SCAN is typically 20 to 30% too narrow, by our tests."], "caution": "Some of these results are doubtful; see the notes after them.", "structure": {"cell": {"a": 8.658, "c": 24.414}, "sites": [["Rb", "6b", 0, 0, 0], ["Hf", "12c", 0, 0, 0.1513], ["P", "18e", 0.2847, 0, 0.25], ["O", "36f", 0.0262, 0.2011, 0.9001], ["O", "36f", 0.0562, 0.2145, 0.2008]], "relaxed_in": "r²SCAN", "starting_structure": "a calculated one from the Materials Cloud three-dimensional crystals database, as copied in the data set Massive Atomic Diversity"}, "values": {"electron_mass_mₑ": 3.4, "electron_masses_by_direction_mₑ": {"in the ab plane": 4.4, "along c": 2.3}, "electron_density_of_states_mass_mₑ": 4.3, "effective_density_of_conduction_states_at_300_K_per_cm3": 2.2e+20, "conduction_bottom_at": "near k = (0, 0, 0.79)", "distance_to_the_next_conduction_band_eV": 0.0, "hole_mass_mₑ": 3.1, "hole_masses_by_direction_mₑ": {"in the ab plane": 2.4, "along c": 6.9}, "hole_density_of_states_mass_mₑ": 3.0, "effective_density_of_valence_states_at_300_K_per_cm3": 1.3e+20, "valence_top_at": "Γ", "distance_to_the_next_valence_band_eV": 0.0}, "ground_state": {"method": "r²SCAN", "program": "dft", "energy_above_hull_meV_per_atom": 0, "magnetic_order": "none"}, "notes_on_the_results": {"on_the_method": {"known_error": "We have no test on bands as narrow as its electrons' and holes', whose masses depend strongly on the functional, and whose real carriers often hop as small polarons."}}, "run_times": {"this_property": ["r²SCAN single point with band energies, 6 runs (36 atoms, 25 k-points): from 11 s (bands at 17 k-points) to 82 s (bands at 320 k-points) on 16 vCPUs (AMD EPYC), summing to 4.5 min.", "r²SCAN single point with band energies (36 atoms, 25 k-points, bands at 1 k-point): 16 s on 4 vCPUs (AMD EPYC).", "BoltzTraP2, band interpolation and Boltzmann transport (36 atoms, 16 bands, 317 irreducible k-points): 8 s on 4 vCPUs (Intel Xeon).", "Together these used 74 vCPU-minutes."]}}